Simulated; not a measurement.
{"formula": "MgGa2H2F6", "space_group": "P-3m1", "property": "effective masses", "method": {"name": "r²SCAN+rVV10 without spin–orbit coupling or phonons, as the bare bands' conductivity masses, averaged over each edge's carriers at 300 K", "program": "The DFT code and BoltzTraP2 26.3.1", "known_error": "We have no test on bands as narrow as its holes', whose masses depend strongly on the functional, and whose real carriers often hop as small polarons, while in our tests the electrons' masses of 12 semiconductors were 8% off HSE06's."}, "notes": ["A carrier's mass is the harmonic mean over directions.", "The distance to the next band is the least at one k-point, among the states within 0.1 eV of the edge.", "Coordinates of k are in the reciprocal axes of the conventional cell.", "The remaining notes are on the crystal's structure and ground state.", "The gap of a halide in r²SCAN+rVV10 is typically 25 to 35% too narrow, by our tests."], "caution": "Some of these results are doubtful; see the notes after them.", "structure": {"cell": {"a": 5.585, "c": 5.748}, "sites": [["Mg", "1a", 0, 0, 0], ["Ga", "2d", "1/3", "2/3", 0.3383], ["H", "2d", "1/3", "2/3", 0.6032], ["F", "6i", 0.1662, 0.8338, 0.1977]], "relaxed_in": "r²SCAN+rVV10", "starting_structure": "a calculated one, made by putting other elements into a structure from the Materials Project or the Crystallography Open Database and relaxing it with the learned potential PET-OMat"}, "values": {"electron_mass_mₑ": 0.71, "electron_masses_by_direction_mₑ": {"in the ab plane": 0.79, "along c": 0.59}, "electron_density_of_states_mass_mₑ": 0.71, "effective_density_of_conduction_states_at_300_K_per_cm3": 1.5e+19, "conduction_bottom_at": "A", "distance_to_the_next_conduction_band_eV": 1.77, "hole_mass_mₑ": 9.7, "hole_masses_by_direction_mₑ": {"in the ab plane": 15, "along c": 5.6}, "hole_density_of_states_mass_mₑ": 17, "effective_density_of_valence_states_at_300_K_per_cm3": 1.8e+21, "valence_top_at": "near k = (0.13, 0.13, 0)", "distance_to_the_next_valence_band_eV": 0.07}, "ground_state": {"method": "r²SCAN+rVV10", "program": "dft", "energy_above_hull_meV_per_atom": 81, "magnetic_order": "none"}, "notes_on_the_results": {"notes": ["HSE06 puts the valence top at Γ, so the holes' masses may differ from these."]}, "run_times": {"this_property": ["r²SCAN+rVV10 single point with band energies, 2 runs (11 atoms, 4×4×4 k-mesh): 4 s (bands at 1 k-point) and 10 s (bands at 55 k-points) on 4 vCPUs (Intel Xeon).", "r²SCAN+rVV10 single point with band energies, 4 runs (11 atoms, 4×4×4 k-mesh): from 4 s to 7 s (both of those: bands at 320 k-points) on 16 vCPUs, summing to 23 s.", "BoltzTraP2, band interpolation and Boltzmann transport (11 atoms, 3 bands, 412 irreducible k-points): 7 s on 4 vCPUs (AMD EPYC).", "Together these used 7.5 vCPU-minutes."]}}